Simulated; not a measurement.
{"formula": "C13H9IN2O6", "space_group": "P-1", "property": "Bader charges", "method": {"name": "r²SCAN+rVV10, with Bader's analysis of the density", "program": "our DFT code", "known_error": "In our tests on over 100 crystals, our DFT code's and VASP's mean charges of an element differed by 0.01 e in the median, and by about 0.3 e at most, in perchlorates, where our DFT code's match a calculation with all the electrons."}, "notes": ["Sites are numbered by element in the order of the structure's list, and are given only where an element's atoms differ by 0.05 e or more.", "A Bader charge is not an oxidation state: in a salt it's usually smaller, and in an alloy it also counts how the atoms share the space.", "Our own script averages the atoms' charges, and gives any maximum of the density on a bond between two like atoms of a non-metal or metalloid to those atoms.", "The values leave out spin–orbit coupling.", "The remaining notes are on the crystal's structure and ground state.", "In a crystal of molecules, the gap in r²SCAN+rVV10 was typically 35 to 45% narrower than by G₀W₀ in our tests.", "With spin–orbit coupling a gap in r²SCAN+rVV10 is usually too narrow, so it needn't be nearer the real one than the gap without."], "structure": {"cell": {"a": 7.909, "b": 8.318, "c": 11.524, "alpha": 89.35, "beta": 74.42, "gamma": 63.98}, "sites": [["C", "2i", 0.0013, 0.4315, 0.2985], ["C", "2i", 0.0071, 0.4493, 0.8015], ["C", "2i", 0.018, 0.2287, 0.9878], ["C", "2i", 0.0493, 0.9859, 0.697], ["C", "2i", 0.1285, 0.1193, 0.5185], ["C", "2i", 0.1367, 0.8676, 0.2666], ["C", "2i", 0.1497, 0.6138, 0.008], ["C", "2i", 0.1591, 0.5022, 0.0988], ["C", "2i", 0.1779, 0.2927, 0.7964], ["C", "2i", 0.1846, 0.9806, 0.5891], ["C", "2i", 0.1841, 0.1827, 0.8892], ["C", "2i", 0.1843, 0.7305, 0.3392], ["C", "2i", 0.3659, 0.0146, 0.8858], ["H", "2i", 0.0226, 0.1438, 0.0598], ["H", "2i", 0.0895, 0.8759, 0.7514], ["H", "2i", 0.0895, 0.6413, 0.505], ["H", "2i", 0.2198, 0.1244, 0.4313], ["H", "2i", 0.244, 0.8595, 0.1826], ["H", "2i", 0.293, 0.3794, 0.0911], ["H", "2i", 0.3075, 0.2563, 0.7197], ["H", "2i", 0.3256, 0.6119, 0.3161], ["H", "2i", 0.3649, 0.1221, 0.2138], ["O", "2i", 0.1334, 0.5044, 0.6015], ["O", "2i", 0.142, 0.2761, 0.2776], ["O", "2i", 0.3068, 0.6461, 0.8152], ["O", "2i", 0.3728, 0.9112, 0.962], ["O", "2i", 0.4695, 0.4207, 0.9007], ["O", "2i", 0.4851, 0.0076, 0.2095], ["N", "2i", 0.0523, 0.7422, 0.4442], ["N", "2i", 0.3212, 0.5572, 0.9009], ["I", "2i", 0.467, 0.7668, 0.5242]], "relaxed_in": "r²SCAN+rVV10", "starting_structure": "a measured one from the Crystallography Open Database"}, "values": {"mean_charges_e": {"C": 0.35, "H": 0.25, "O": -1.0, "N": -0.5, "I": 0.25}, "charges_of_unlike_sites_e": {"C1": 1.75, "C2": -0.01, "C3": 0.02, "C4": 0.01, "C5": 0.52, "C6": 0.03, "C7": 0.23, "C8": 0.01, "C9": -0.03, "C10": -0.23, "C11": 0.0, "C12": 0.48, "C13": 1.71, "H1": 0.12, "H2": 0.13, "H3": 0.57, "H4": 0.17, "H5": 0.15, "H6": 0.16, "H7": 0.12, "H8": 0.15, "H9": 0.67, "O1": -1.26, "O2": -1.28, "O3": -0.5, "O4": -1.23, "O5": -0.48, "O6": -1.23, "N1": -1.38, "N2": 0.38}, "mean_basin_volumes_Å3": {"C": 9.2, "H": 4.7, "O": 17.0, "N": 9.8, "I": 41.7}}, "ground_state": {"method": "r²SCAN+rVV10", "program": "our DFT code", "energy_above_hull_meV_per_atom": 330, "magnetic_order": "none"}, "run_times": {"this_property": ["Our DFT code, r²SCAN+rVV10 single point with Bader charges (62 atoms, 75 k-points): 51 s on 16 vCPUs (Intel Xeon)."]}}